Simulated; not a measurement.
{"formula": "SrCl2", "space_group": "Fm-3m", "property": "the electronic and static permittivities, Born charges and optical vibrations at Γ", "method": {"name": "the dielectric response, starting from the crystal as relaxed in r²SCAN", "program": "our DFT code", "run_in": "r²SCAN", "as_run": ["Our DFT code calculated the response to a field and the vibrations at Γ by perturbation theory in r²SCAN, for the relaxed crystal."], "by_quantity": ["birefringence: r²SCAN, of the electrons alone, at long wavelengths; in size", "refractive index: r²SCAN, of the electrons alone, at long wavelengths"], "in_general": "Perturbation theory gives the electronic permittivity and, except in most magnets, the Born charges. Where it can't take the ground state's functional, another stands in. Harmonic vibrations give the ions' part. Against measurements, r²SCAN's electronic permittivity was typically 5% off (HSE06's 2%), at worst 31% high or 66% low, and the top frequency 3%. Across 120 crystals, r²SCAN's static permittivity was typically 4% off below 20, and 21% above. Our DFT code gives the electrons' response and force constants. A repeat uses VASP. Our own scripts take slopes where runs give only forces or Berry phases, impose symmetry and sum rules, find the modes, and apply Gonze and Lee's formulas."}, "notes": ["Our DFT code calculated the response to a field and the vibrations at Γ by perturbation theory in r²SCAN, for the relaxed crystal."], "structure": {"cell": {"a": 6.995}, "sites": [["Sr", "4a", 0, 0, 0], ["Cl", "8c", 0.25, 0.25, 0.25]], "relaxed_in": "r²SCAN", "starting_structure": "a measured one from the Crystallography Open Database"}, "values": {"electronic_permittivity": 2.77, "static_permittivity": 7.3, "refractive_index": 1.663, "birefringence": 0, "lowest_optical_vibration_at_Γ_in_cm⁻¹": 139, "highest_vibration_at_Γ_without_the_longitudinal_shift_in_cm⁻¹": 183, "highest_vibration_at_Γ_with_the_longitudinal_shift_in_cm⁻¹": 227}, "notes_on_the_results": {"notes": ["Electronic permittivity ε∞, with the ions held: 2.77. Well below the gap and above the vibrations, the mean gives a refractive index of 1.663.", "Born charges in e, as means over directions: Sr +2.46, Cl −1.23.", "Static permittivity, with the ions free and the cell held: 7.33. The ions' part comes from the vibration at 139 cm⁻¹, whose kinetic energy is 55% Cl and 45% Sr.", "Optical vibrations at Γ, without the longitudinal shift, in cm⁻¹: 139* (×3), 183 (×3). Those marked * are infrared-active. The lowest one's kinetic energy is 55% Cl and 45% Sr, and the highest one's 100% Cl. With the field that a long polar wave brings, the highest frequency in any direction is 227 cm⁻¹, and that vibration's kinetic energy is 55% Cl and 45% Sr."]}, "run_times": {"this_calculation": ["Our DFT code, r²SCAN DFPT Γ-point phonons, permittivity and Born charges with their ground state (3 atoms, 5×5×5 k-mesh): 13 s on 4 vCPUs (Intel Xeon)."]}}